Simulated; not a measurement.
{"formula": "CsMnCl3", "space_group": "Pm-3m", "property": "effective masses", "method": {"name": "r²SCAN+U+rVV10 without spin–orbit coupling or phonons, as the bare bands' conductivity masses, averaged over each edge's carriers at 300 K", "program": "The DFT code and BoltzTraP2 26.3.1", "known_error": "We have no test on magnets, whose masses depend strongly on the functional and the U."}, "notes": ["The distance to the next band is the least at one k-point, among the states within 0.1 eV of the edge.", "Spin–orbit coupling splits a degenerate valence top, and in our tests on nine cubic crystals made the holes' density-of-states mass 1.8 times lighter.", "The moments are held in their order, which a real crystal may have lost at 300 K. Another order, even of nearly the same energy, can halve or double a heavy mass.", "These masses can depend strongly on the U, and with the same U two codes differed by a quarter in one of our tests. Real carriers in such a crystal may hop as small polarons, which are left out.", "The remaining notes are on the crystal's structure and ground state.", "In our tests on five chlorides and bromides, the gap in r²SCAN with a U was up to 1.5 eV too narrow.", "r²SCAN+U+rVV10 can choose the wrong magnetic order, or give one to a crystal that really has none."], "structure": {"cell": {"a": 5.093}, "sites": [["Cs", "1a", 0, 0, 0], ["Mn", "1b", 0.5, 0.5, 0.5], ["Cl", "3c", 0, 0.5, 0.5]], "relaxed_in": "r²SCAN+U+rVV10 (U = 1.7 eV on Mn)", "starting_structure": "a calculated one from the Materials Cloud three-dimensional crystals database, as copied in the data set Massive Atomic Diversity"}, "values": {"electron_mass_mₑ": 0.59, "electron_density_of_states_mass_mₑ": 0.68, "effective_density_of_conduction_states_at_300_K_per_cm3": 1.4e+19, "distance_to_the_next_conduction_band_of_its_spin_eV": 0.24, "hole_mass_mₑ": 2.3, "hole_density_of_states_mass_mₑ": 13, "effective_density_of_valence_states_at_300_K_per_cm3": 1.1e+21, "distance_to_the_next_valence_band_of_its_spin_eV": 0.0}, "ground_state": {"method": "r²SCAN+U+rVV10", "program": "dft", "energy_above_hull_meV_per_atom": 0, "magnetic_order": "antiferromagnetic"}, "notes_on_the_results": {"notes": ["Two bands of one spin meet at the valence top.", "The magnetic cell is twice as large as the crystal's primitive cell. That folds the bands, so the next band can be the same one, brought from another wavevector."]}, "run_times": {"this_property": ["r²SCAN+U+rVV10 single point with band energies, 2 runs (10 atoms, 5×5×5 k-mesh, spin-polarised): 8 s (bands at 1 k-point) and 15 s (bands at 16 k-points) on 4 vCPUs (AMD EPYC).", "r²SCAN+U+rVV10 single point with band energies, 5 runs (10 atoms, 5×5×5 k-mesh, spin-polarised): from 14 s (bands at 86 k-points) to 38 s (bands at 320 k-points) on 16 vCPUs (AMD EPYC), summing to 1.8 min.", "BoltzTraP2, band interpolation and Boltzmann transport (10 atoms, 18 bands, 389 irreducible k-points): 16 s on 4 vCPUs (Intel Xeon).", "Together these used 31 vCPU-minutes."]}}